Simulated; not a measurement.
{"formula": "Co2ZnIn", "space_group": "Pmmm", "property": "relaxed structure and formation energy", "method": {"name": "r²SCAN", "program": "dft", "known_error": "On magnetic metals in our tests, it missed measured formation enthalpies by 0.08 eV per atom and volumes by 2% on average. Its competing phases and elements may have used any of our builds. Put on one zero, their energies agreed within 0.13 meV per atom in nine of ten, but about one magnetic run in fifty ended in another state."}, "notes": ["A learned potential took the relaxation's first steps, and DFT finished it. No distortion of lower symmetry was looked for, except any that an order of spins or orbitals brings, so the crystal may be unstable against one.", "The hull is built from a list of measured and predicted phases of these elements, in the same method. Most of those were relaxed by a learned potential and then loosely by DFT, which in a few left the potential's cell as it was.", "In our tests the cohesive energies of 22 transition metals missed by 0.4 eV per atom on average, and a compound carries its elements' errors in proportion.", "The states at the Fermi level are averaged over about 0.1 eV.", "r²SCAN puts the magnetic metals Cr, Fe and Co too low in energy beside many of their compounds, so one that has been made can seem unstable, most of all where that element is among its competing phases. In our tests, the formation energies of CoSb, Co₂P, Zr₂Co, HfCo₂, FeGe, FeSi and Cr₃Si lay about 0.1 to 0.2 eV per atom above measured ones, but those of Pt's alloys with Cr or Fe (CrPt₃, FePt, FePt₃ and Fe₃Pt) lay about as far below.", "r²SCAN can give a metal moments that are too large, or that the real one lacks, and can choose the wrong order."], "caution": "Some of these results are doubtful; see the notes after them.", "values": {"formation_energy_eV_per_atom": 0.14, "energy_above_hull_meV_per_atom": 180, "cohesive_energy_eV_per_atom": 3.19, "band_gap_eV": 0.0, "states_at_fermi_level_per_eV_per_atom": 0.36, "unenhanced_sommerfeld_coefficient_mJ_per_K2_per_mol_of_atoms": 0.85, "density_g_per_cm3": 8.77, "volume_Å3_per_atom": 14.1, "magnetic_order": "ferromagnetic", "kind_of_order_is_decided_in_this_method": false, "net_moment_μB_per_formula_unit": 3.1, "dimensions_of_bonding": 3, "is_polar": false, "nearest_neighbours_Å": {"Co–Zn": 2.58, "Co–In": 2.73}, "neighbours": {"Co": "4 Zn at 2.58 Å, 4 Co (1 at 2.59, 2 at 2.88 and 1 at 3.18 Å) and 4 In at 2.73 Å", "Zn": "8 Co at 2.58 Å, 2 Zn at 2.88 Å and 2 In at 2.89 Å [cuboctahedron]", "In": "8 Co at 2.73 Å, 2 In at 2.88 Å and 2 Zn at 2.89 Å [distorted cuboctahedron]"}, "lowest_mixture_of_other_formulas": [{"formula": "Co2ZnIn5", "space_group": "P4_2/m", "share_of_atoms": 0.4, "formation_energy_eV_per_atom": -0.041, "structure_is_from": "OQMD"}, {"formula": "Co2Zn3", "space_group": "P4_132", "share_of_atoms": 0.333, "formation_energy_eV_per_atom": -0.069, "structure_is_from": "our own calculations"}, {"formula": "Co", "share_of_atoms": 0.267}], "energy_above_that_mixture_meV_per_atom": 180}, "structure": {"cell": {"a": 2.879, "b": 3.391, "c": 5.778}, "sites": [["Co", "2q", 0, 0, 0.2246], ["Zn", "1f", 0.5, 0.5, 0], ["In", "1h", 0.5, 0.5, 0.5]], "relaxed_in": "r²SCAN", "before_relaxation": {"source": "a calculated one from the Alexandria database", "space_group": "P4/mmm", "cell": {"a": 3.022, "c": 5.92}, "sites": [["Co", "2g", 0, 0, 0.2264], ["Zn", "1c", 0.5, 0.5, 0], ["In", "1d", 0.5, 0.5, 0.5]]}}, "notes_on_the_results": {"notes": ["The crystal's relaxation began in space group P4/mmm with 4 atoms in the primitive cell, and didn't keep that symmetry.", "The formation energy is relative to ferromagnetic fcc Co (lower in r²SCAN than its usual form), hcp Zn and tetragonal In.", "Another structure of this formula, one built by analogy with a form of Rh₂ZnIn, in space group Fm-3m, lies 3 meV per atom above the crystal, which counts as a tie, and its volume is about 2% smaller.", "The magnetic order is undecided, since an order that lay near or below parallel spins in rougher runs has no final run on this structure."]}, "run_times": {"relaxation_and_ground_state": ["The learned potential PET-OMat, first guess at the structure, which DFT may not use (4 atoms): 11 s on 4 vCPUs (AMD EPYC).", "r²SCAN single point (4 atoms, 192 k-points, spin-polarised): 13 s on 4 vCPUs (Intel Xeon).", "r²SCAN relaxation, 2 runs (4 atoms): 13 s (648 k-points, 8 steps) and 52 s (720 k-points, spin-polarised, 9 steps) on 4 vCPUs (Intel Xeon).", "r²SCAN relaxation, 11 runs (spin-polarised): from 5 s (8 atoms, 350 k-points, 2 steps) to 40 s (8 atoms, 784 k-points, 5 steps) on 16 vCPUs, summing to 3.0 min.", "r²SCAN single point, 18 runs (light settings): from 6 s (4 atoms, 810 k-points) to 30 s (8 atoms, 400 k-points, spin-polarised) on 4 vCPUs (Intel Xeon), summing to 6.0 min.", "r²SCAN single point, 5 runs (spin-polarised): from 8 s (8 atoms, 784 k-points) to 26 s (4 atoms, 3,584 k-points) on 16 vCPUs, summing to 88 s.", "r²SCAN single point with band energies (4 atoms, 3,584 k-points, bands at 584 k-points, spin-polarised): 28 s on 16 vCPUs (Intel Xeon).", "Together these used 1.8 vCPU-hours."]}}